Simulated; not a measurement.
{"what": "Modifying a surface, as before an etch: added O, on bare NiSi(010), in the setting Pnma, whose b is the shortest axis", "coverage": "8 O atoms in the cell, which is 7.1 per nm², or 2 for each (1×1) cell of the unreconstructed face", "series": "The coverage changes, through 1, 4, 8, 12, 16, 24 and 32 in the cell.", "method": "Plane-wave PAW DFT in our DFT code, with a smooth cutoff centred on 570 eV, a shifted 3×3 mesh, a dipole correction, and Gaussian smearing of 0.2 eV, extrapolated to zero. Slabs and gases were relaxed in r²SCAN+rVV10. RPBE and rev-vdW-DF2 are single points on the r²SCAN+rVV10 structures and lattice, and of those only rev-vdW-DF2 has dispersion. The cell keeps the untreated lattice, so a modified layer can be strained. Energies have no zero-point, thermal or spin–orbit terms, and none is a barrier. Each slab's energy had a search for lower electronic states, spin-polarised ones included. Each gas is the lowest of a few shapes, in each functional's own lowest spin, which needn't be the measured ground state.", "starting_surface": "Ni₄₀Si₄₀, over 112.9 Å². The slab was cut from the bulk crystal, with 5 atomic layers. The lowest 2 are held at the bulk's places. This five-layer slab takes a (1×2) distortion of up to 0.5 Å, which is calculated and not a measured one, and an adsorbate can change it.", "search": "Basin hopping with short anneals, on the learned potentials PET-MAD-XS and PET-MAD-S (1.6), which have no spin, tried 8,665 structures, with the added atoms on the surface, in its bonds and beneath it. From the lowest, 200 more were tried on another learned potential. The lowest structures at a neighbouring coverage (after a further search) and with other added elements were also tried here, first on a learned potential. The surface's own atoms could move, but none was added or lost. A structure didn't count if a molecule had come off, if two like added atoms had bonded, if one lay among the held atoms, or if it stood over 6 Å above the starting top. DFT calculated 17 of them and relaxed 1, with PET-MAD-S choosing the optimiser's steps. DFT ranked them without spin, apart from the few that had a search for lower states, and then tried 16 of the others again with spin. The lowest in this cell needn't be the real surface's form, nor one that it can reach.", "known_errors": "This surface's values haven't been checked against measurements. On elemental metals, r²SCAN+rVV10 overbound 14 measured adatoms by a mean 12% of their bonds (0.41 eV), and RPBE erred by 5%. Against nine measured enthalpies of reactions among main-group gases, the bare electronic energies were off by a mean 2% (0.16 eV) in r²SCAN+rVV10, 8% in RPBE, 5% in rev-vdW-DF2 and 2% in HSE06. Against four of tungsten's fluorides, which also lack spin–orbit coupling, r²SCAN+rVV10 overbound by a mean 7% (0.9 eV). Removal energies haven't been checked against measurements, and aren't etch rates. They can jump by several eV between coverages, with how well the hole heals. Of about 1,600 whose remaining atoms another calculation also reached, a fifth were over 10% lower with the rest in its lowest known form. RPBE's removal energies can be far below the others'. In one test each on Si, TiN and HfO₂, relaxing the slabs in RPBE at its own volume raised them by 1, 5 and 19% (up to 0.65 eV), which closed under a fifth of that difference. A second search, twice as hard and from another seed, ended over 0.05 eV a cell above or below the first in 3 of 78 plain overlayers, and in 33 of 76 rebuilt layers. Those 33 differed by a median 3% of the mean reaction energy (0.04 eV), and four by over 10%. On the same structures and one k-point, VASP differed from our DFT code by a mean 0.7% in both 173 reaction energies (0.01 eV) and 100 removal energies (0.03 eV). Lower structures can still have been missed. A rebuilt layer's shift of levels depends on the structure that its search ended in, which all the methods share. In 76 such layers a second search moved it by a mean 22% (0.24 eV) in r²SCAN+rVV10, and by up to 2 eV, with a change of sign. It moved 78 plain overlayers' shifts by a mean 4%, and seven of those by 0.05 to 0.5 eV.", "lowest_structure_in_r²SCAN+rVV10": "Back bonds broken in the cell: 32. Added atoms that lie beneath a neighbour: 0. Atoms other than H, N, O, S and halogens that lie over 1.2 Å from the starting places that they best match: 9 Ni (up to 2.4 Å) and 8 Si (up to 3.7 Å; 2 lifted by over 1.5 Å, and at most 1.7). With so many moved, another matching of the atoms could give far fewer broken and new bonds. New bonds among the surface's own atoms: 19 Ni–Si, 10 Ni–Ni and 3 Si–Si. These changes count from a shifted, turned or mirrored copy of the starting surface, which is nearer to this structure.", "reaction_energies_eV (negative is downhill)": [{"reaction": "1/2 O₂(g) → O(surface)", "mean_from_the_starting_surface": {"r²SCAN+rVV10": -4.04, "RPBE": -3.32, "rev-vdW-DF2": -3.76}, "methods_on_its_sign": "they agree", "mean_from_4_to_8_in_the_cell": {"r²SCAN+rVV10": -4.2, "RPBE": -3.39, "rev-vdW-DF2": -3.79}}, {"reaction": "O(g) → O(surface)", "mean_from_the_starting_surface": {"r²SCAN+rVV10": -6.87, "RPBE": -6.22, "rev-vdW-DF2": -6.84}, "methods_on_its_sign": "they agree"}, {"reaction": "H₂O(g) → O(surface) + H₂(g)", "mean_from_the_starting_surface": {"r²SCAN+rVV10": -1.56, "RPBE": -0.96, "rev-vdW-DF2": -1.34}, "methods_on_its_sign": "they agree"}], "taking_off_an_atom": {"about": "The energy to take one atom of the surface into the gas, alone or with ligands from within 5 Å. PET-MAD-S ranked up to 12 unlike atoms that have enough within that reach, mostly with only their own and the nearest others, and DFT relaxed what the easiest of those left behind. That had no further search, so each value is an upper bound on its reaction's energy in this cell. A lone atom was taken from a modified site. Bonds and moves are net changes, since a like atom can drop into the hole. Only these products were tried.", "from_this_surface": [{"leaves_as": "NiO(g)", "its_unpaired_electrons_in_r²SCAN+rVV10": 2, "energy_eV": {"r²SCAN+rVV10": 8.75, "RPBE": 7.15, "rev-vdW-DF2": 8.08}, "methods_on_the_sign": "they agree", "bonds_cut": {"Ni–Si": 4, "Si–O": 2}, "net_bonds_gained_by_the_rest": {"Si–Si": 1}, "its_ligands": "It had none of its 1 ligand, and took 1 from other atoms.", "atoms_tried": 10, "largest_move_of_the_rest_Å": 0.61}, {"leaves_as": "SiO(g)", "its_unpaired_electrons_in_r²SCAN+rVV10": 0, "energy_eV": {"r²SCAN+rVV10": 4.76, "RPBE": 3.33, "rev-vdW-DF2": 4.0}, "methods_on_the_sign": "they agree", "bonds_cut": {"Ni–Si": 3, "Si–Si": 1, "Si–O": 1}, "its_ligands": "It had 1 of its 1 ligand already.", "atoms_tried": 12, "largest_move_of_the_rest_Å": 0.66}], "from_the_starting_surface": [{"leaves_as": "Ni(g)", "its_unpaired_electrons_in_r²SCAN+rVV10": 2, "energy_eV": {"r²SCAN+rVV10": 5.79, "RPBE": 5.2, "rev-vdW-DF2": 5.89}, "methods_on_the_sign": "they agree", "bonds_cut": {"Ni–Si": 4}, "atoms_tried": 3, "largest_move_of_the_rest_Å": 0.39, "with_the_rest_in_its_lowest_known_form": {"about": "Another calculation reached a lower structure of the remaining atoms, by taking NiO off the surface with added O (1 in the cell). Getting there from this one may take several hops, which weren't calculated.", "energy_eV": {"r²SCAN+rVV10": 5.63, "RPBE": 5.11, "rev-vdW-DF2": 5.75}}}]}, "the_modified_layer": {"about": "All in r²SCAN+rVV10, as means over each group. For the surface's own atoms, two numbers are the values before and after the modification. Bonds are judged by distance. A back bond joins two of the starting surface's atoms, other than H and terminal groups, and counts as broken once it's 25% longer or another atom has gone into it. ICOHP (more negative for a stronger covalent bond, and not a bond energy) and the bond order ICOBI come from our DFT code's own, still provisional projection, and compare only between bonds of the same elements. Bader's charges are left out where their basins are in doubt. Löwdin's depend on the projection, and show only trends.", "added_atoms": [{"atoms": "8 O, bonded to 2 Si", "height_over_those_Å": 0.8, "Bader_charge_e": -1.66, "Löwdin_charge_e": -0.76, "O–Si": {"length_Å": 1.651, "range_Å": [1.62, 1.68], "ICOHP_eV": -8.16, "ICOBI": 0.73}}], "lowest_and_highest_added_atom_over_the_starting_top_Å": [1.18, 2.37], "mean_distance_to_the_nearest_like_added_atom_Å": {"O": 2.64}, "the_surface's_atoms": [{"atoms": "2 Si, bonded to 1 O of the added atoms", "rise_Å": 0.07, "Bader_charge_e": [0.29, 1.3], "change_of_Löwdin_charge_e": 0.68, "back_bonds_an_atom": {"before": 5.0, "kept": 3.0, "broken": 2.0, "new": {"Si": 0.5, "Ni": 0.5}}, "kept_back_bonds": {"to": "Ni, Si", "length_Å": [2.386, 2.291], "ICOHP_eV": [-2.31, -2.46], "ICOBI": [0.365, 0.356]}}, {"atoms": "1 lifted Si, bonded to 1 O of the added atoms", "rise_Å": 1.71, "Bader_charge_e": [0.79, 1.23], "change_of_Löwdin_charge_e": 0.55, "back_bonds_an_atom": {"before": 6.0, "kept": 3.0, "broken": 3.0, "new": {"Ni": 2.0, "Si": 1.0}}, "kept_back_bonds": {"to": "Ni", "length_Å": [2.238, 2.462], "ICOHP_eV": [-2.13, -1.6], "ICOBI": [0.316, 0.233]}}, {"atoms": "2 Si, bonded to 2 O of the added atoms", "rise_Å": 0.39, "Bader_charge_e": [0.28, 1.99], "change_of_Löwdin_charge_e": 1.14, "back_bonds_an_atom": {"before": 5.0, "kept": 4.0, "broken": 1.0}, "kept_back_bonds": {"to": "Ni, Si", "length_Å": [2.35, 2.529], "ICOHP_eV": [-2.65, -1.85], "ICOBI": [0.418, 0.276]}}, {"atoms": "2 Si, bonded to 3 O of the added atoms", "rise_Å": 1.11, "Bader_charge_e": [0.29, 2.67], "change_of_Löwdin_charge_e": 1.62, "back_bonds_an_atom": {"before": 5.0, "kept": 1.0, "broken": 4.0}, "kept_back_bonds": {"to": "Ni", "length_Å": [2.275, 2.324], "ICOHP_eV": [-2.45, -2.65], "ICOBI": [0.403, 0.409]}}, {"atoms": "1 lifted Si, bonded to 3 O of the added atoms", "rise_Å": 1.51, "Bader_charge_e": [0.3, 2.75], "change_of_Löwdin_charge_e": 1.71, "back_bonds_an_atom": {"before": 5.0, "kept": 0.0, "broken": 5.0, "new": {"Ni": 1.0}}}], "broken_back_bonds_in_the_cell": 32}, "levels_eV": {"work_function_before_and_after": {"r²SCAN+rVV10": [4.78, 5.49], "RPBE": [4.55, 5.24], "rev-vdW-DF2": [4.87, 5.57]}, "its_change": {"r²SCAN+rVV10": 0.71, "RPBE": 0.69, "rev-vdW-DF2": 0.7}}, "other_structures": {"others_that_r²SCAN+rVV10_relaxed_to_within_0.01_to_0.2_eV_a_cell": 0}, "structure": {"about": "Relaxed in r²SCAN+rVV10, in Cartesian Å, and without its 32 deepest atoms.", "cell": [[10.179, 0.0, 0.0], [0.0, 11.095, 0.0], [0.0, 0.0, 26.0]], "added": ["O 8.82 5.49 10.99", "O 7.00 3.63 10.42", "O 9.63 2.97 10.31", "O 0.25 7.40 10.15", "O 4.52 2.54 10.13", "O 4.91 5.20 10.02", "O 7.72 7.57 9.87", "O 2.78 6.82 9.80"], "others": ["Si 8.50 4.16 10.10", "Si 9.05 6.58 9.77", "Si 5.57 3.72 9.64", "Si 1.47 7.55 9.07", "Si 3.94 5.99 8.94", "Si 0.13 3.10 8.80", "Si 3.94 2.09 8.62", "Si 6.83 7.98 8.55", "Si 1.07 0.25 8.20", "Ni 5.29 9.55 8.19", "Si 7.36 10.32 8.09", "Ni 9.28 5.01 8.05", "Ni 1.93 2.28 7.84", "Ni 3.24 0.01 7.58", "Ni 1.34 9.16 7.55", "Ni 5.81 2.92 7.49", "Ni 3.62 4.23 7.48", "Si 5.43 0.59 7.43", "Si 1.33 4.69 7.37", "Ni 9.38 10.60 7.34", "Ni 5.11 7.16 7.31", "Si 8.13 3.28 7.25", "Si 3.49 8.76 7.15", "Ni 0.19 6.99 7.12", "Ni 9.89 1.89 6.99", "Si 5.92 5.07 6.98", "Ni 2.65 6.53 6.97", "Si 8.72 8.54 6.95", "Ni 7.63 6.56 6.93", "Ni 7.52 1.14 6.88", "Ni 3.67 2.16 6.02", "Ni 1.21 0.44 5.85", "Ni 10.00 3.97 5.51", "Si 1.51 2.55 5.43", "Ni 5.05 9.30 5.42", "Si 1.58 7.73 5.39", "Ni 7.57 10.01 5.37", "Si 4.18 6.08 5.36", "Ni 7.57 4.54 5.36", "Si 9.25 6.08 5.34", "Ni 2.55 9.79 5.34", "Si 6.72 7.85 5.33", "Si 9.16 0.51 5.31", "Ni 10.15 9.32 5.29", "Ni 2.45 4.58 5.27", "Si 6.65 2.39 5.24", "Ni 5.02 3.92 5.24", "Si 4.15 0.22 5.21"]}, "run_times": ["r²SCAN+rVV10 relaxation of the starting surface in our DFT code, with other functionals' single points (80 atoms): 3,146 s on 16 vCPUs (Intel Xeon).", "r²SCAN+rVV10 relaxations of a gas in our DFT code, with other functionals' single points, 7 runs (1 to 3 atoms): 29 to 1,726 s each on 8 vCPUs (AMD EPYC).", "r²SCAN+rVV10 relaxations with the treatment undone, in our DFT code (80 atoms): 304 s on 32 vCPUs (Intel Xeon).", "r²SCAN+rVV10 relaxations of the surfaces that products leave behind, in our DFT code, with other functionals' single points, 2 runs (79 to 86 atoms): 815 to 1,560 s each on 32 vCPUs (AMD EPYC, Intel Xeon).", "basin hopping on the learned potentials PET-MAD-XS and PET-MAD-S (1.6), 3 runs (88 atoms): 998 to 2,200 s each on 16 vCPUs (AMD EPYC).", "random changes to structures, with no calculation: 6 s on 4 vCPUs (Intel Xeon).", "relaxations with a learned potential, and not DFT, 2 runs (88 atoms): 4 to 34 s each on one shared H100.", "r²SCAN+rVV10 relaxations of a coverage's candidates in our DFT code, with other functionals' single points, 2 runs (88 atoms): 1,667 to 4,622 s each on 32 vCPUs (AMD EPYC, Intel Xeon)."]}